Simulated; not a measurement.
{"formula": "RbIrTe2", "space_group": "R-3m", "property": "orbital make-up of the electronic states", "method": {"name": "r²SCAN+rVV10, with Löwdin's projections of the states", "program": "our DFT code", "known_error": "In our tests on 61 crystals, our DFT code and VASP agreed within 0.05 eV on a centre and 1 point on a share nine times in ten, but another choice of orbitals often changes a share by 10 to 60% of itself, and typically moves a centre by 0.1 eV, or by 0.3 for an early metal's d and 0.7 for a metal's p."}, "notes": ["Our DFT code projects the states on free atoms' orbitals, made orthogonal by Löwdin's method, and our own script averages over energy, so counts and shares are approximate.", "A shell's centre is the mean energy of the middle 80% of its filled states, over all its element's atoms, and its marks are the means around their 10% and 90% points. Its count includes its share of the bonds, so a formally empty shell has one too.", "Energies are from the valence-band top, and states are counted down to −12 eV, or −17 for Rb 4p, Te 5s and Te 5p. A shell may have gaps between its marks, so its centre is a mean and needn't be a level. Weight in a distant band can pull a mark far out, and the centre too.", "The shares of the highest filled and the lowest empty state are means over any states that are degenerate with them. Those within 0.3 eV can differ, since a flatter band nearby can outweigh that state.", "The rest of the states lies in shells that aren't named, such as most elements' outer s, or in no orbital, as between the atoms. Most metals' empty p shells aren't projected on, so their neighbours' counts and shares take in part of that weight.", "These states are calculated without spin–orbit coupling, which would split Ir 5d, Rb 4p and Te 5p.", "The remaining notes are on the crystal's structure and ground state.", "Without spin–orbit coupling, a narrow gap in r²SCAN+rVV10 of a compound of Sb, Te, Hg or Tl can be too wide as well as too narrow.", "With spin–orbit coupling a gap in r²SCAN+rVV10 is usually too narrow, so it needn't be nearer the real one than the gap without."], "values": {"filled_shells": {"Rb 4p": {"electrons_per_atom": 6.0, "centre_eV": -12.26, "lower_mark_eV": -12.6, "upper_mark_eV": -11.8}, "Ir 5d": {"electrons_per_atom": 8.1, "centre_eV": -2.42, "lower_mark_eV": -4.7, "upper_mark_eV": -0.7}, "Te 5s": {"electrons_per_atom": 1.8, "centre_eV": -11.4, "lower_mark_eV": -12.7, "upper_mark_eV": -8.4}, "Te 5p": {"electrons_per_atom": 4.4, "centre_eV": -3.08, "lower_mark_eV": -5.3, "upper_mark_eV": -0.5}}, "shares_within_0.3_eV_of_the_valence_band_top_percent": {"Te 5p": 68, "Ir 5d": 27, "Te 5s": 1, "the rest": 5}, "shares_within_0.3_eV_of_the_conduction_band_bottom_percent": {"Ir 5d": 38, "Te 5p": 30, "Te 5s": 10, "the rest": 22}, "shares_of_the_highest_filled_state_percent": {"Te 5p": 56, "Ir 5d": 41, "the rest": 3}, "shares_of_the_lowest_empty_state_percent": {"Ir 5d": 41, "Te 5p": 20, "Te 5s": 14, "the rest": 25}}, "structure": {"cell": {"a": 4.116, "c": 23.638}, "sites": [["Rb", "3a", 0, 0, 0], ["Ir", "3b", 0, 0, 0.5], ["Te", "6c", 0, 0, 0.2206]], "relaxed_in": "r²SCAN+rVV10", "starting_structure": "a calculated one from the Alexandria database"}, "ground_state": {"method": "r²SCAN+rVV10", "program": "our DFT code", "energy_above_hull_meV_per_atom": 57, "magnetic_order": "none"}, "notes_on_the_results": {"notes": ["The highest energy at which Rb 4p holds most of the states is −11.88 eV, with no empty range between that and the next filled states."]}, "run_times": {"this_property": ["Our DFT code, r²SCAN+rVV10 single point with density of states (4 atoms, 7×7×7 k-mesh, 16×16×16 k-mesh for the density of states): 19 s on 16 vCPUs (Intel Xeon)."]}}